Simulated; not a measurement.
{"material": "amorphous SiO₂/largely crystalline HfO₂ with an oxide layer of 50% Pr and 50% Ti, at 3.6×10¹⁴ cations/cm²", "family": "thinner and thicker dipole layers between amorphous silica and largely crystalline hafnia", "design": {"dopant": "Pr", "codopant": "Ti", "share": 50, "cations": 4}, "added_cations_1e14_per_cm2": {"Pr": 1.81, "Ti": 1.81}, "method": "Learned potentials made this structure. NEP89 quenched the two films, and PET-MAD relaxed them, and then, with every mass set to 25 u, melted the middle of the stack at 5000 K, held it at 3200 K for 4.5 ps, cooled it to 1400 K in 9 ps and then to 100 K, and relaxed it. r²SCAN in our DFT code at 500 eV (PAW, Γ point, dipole correction) then relaxed it for up to 12 steps, towards 0.12 eV/Å. Atoms tagged 0 stayed where the potentials put them, and those tagged 2 moved as one body. The undoped stacks' and crystalline oxides' values were calculated beforehand in our DFT code, with the same PAW files. A threshold shift is the vacuum step of a blank, which is the same stack with a layer of HfO₂, less this stack's. The learned potential is poor for open 4f shells, so it melted La in place of Pr, and only the DFT relaxation tells the two apart. There Pr is trivalent, with its 4f electrons held in the core, so their levels are left out of the gap. The blank's layer has as many cations as this one. What HSE06 adds to the blank is taken from a blank with eight. No cell was tested for whether bonds still join the silica to the hafnia.", "check_against_measurements": "At this dose the method failed its check. With La, Al and Y, mean shifts from the blank were 0.165 V off, where predicting no shift gives 0.166, though the three came out in the measured order. From the stack with no layer, which wasn't the check's zero, they were 0.05 V off. The measured values were interpolated or scaled from other doses, and the other elements and quantities are unchecked at this one. No measured shift was compared for Pr. Measured with Ti alone, in other stacks: about +0.25 V for 1 nm of its oxide (Maeng et al., Applied Physics Letters 96, 082905, 2010).", "limits": "There is no silicon channel, gate metal or fixed charge, and the layer was put at the interface by hand. The potentials have no explicit long-range electrostatics. PET-MAD's energies favour large dipoles more than r²SCAN's do, so it probably exaggerates differences between layers. The slab's free faces can set its gap. The melt's height is fixed by an assumed volume for each oxide, which the added thickness mostly repeats.", "note": "This is one small glass. Its step scatters from glass to glass by 0.6 to 1.2 V, depending on the layer, so only the mean of many is a prediction. A state's shares are as our DFT code divides it among the atoms, and another division would give other shares.", "caution": "Some of these results are doubtful; see the notes after them.", "zero_of_the_shifts": "The blank only adds HfO₂ to HfO₂, which should shift nothing, yet its vacuum step lies 0.21 ± 0.05 V from that of the stack with no layer, for an unknown cause. So the zero of these shifts is unsure by about that much, and those from the blank were mostly more negative than the measured ones.", "threshold_shift_of_all_cells_V": {"mean": -0.266, "standard_error": 0.067, "cells": 128, "mean_from_the_stack_with_no_layer": -0.053}, "r2SCAN": {"vacuum_step_hafnia_less_silica_eV": -2.657, "slab_gap_eV": 2.729, "highest_filled_state_shares": {"Si": 0.04, "O": 0.95, "Hf": 0.0, "Ti": 0.0, "Pr": 0.01}, "lowest_empty_state_shares": {"Si": 0.01, "O": 0.23, "Hf": 0.1, "Ti": 0.66, "Pr": 0.0}, "threshold_shift_V": 0.794, "largest_force_left_eV_per_angstrom": 0.058, "dopants": {"Pr": {"effective_coordination_number": 5.57, "oxygen_bond_angstrom": 2.408, "share_of_its_oxygens_on_Si": 0.69, "share_of_its_oxygens_on_Hf": 0.69}, "Ti": {"effective_coordination_number": 4.26, "oxygen_bond_angstrom": 1.859, "share_of_its_oxygens_on_Si": 0.56, "share_of_its_oxygens_on_Hf": 0.44}}, "Si_O_Si_bridges": 38, "oxygens_on_one_Si": 20, "O_O_bonds": 0}, "structure_from_the_learned_potentials": {"cell_angstrom": [10.5, 10.5, 28.0], "elements": "Si O Si O O O O O O Si O O O O Si Si O Si O Si O O O O Si O Si Si O O Si O O Si Si Si O O O Si O Si O O O Si Si Si Si O O O O O O O O O O O Si Si O O Si O O Si O O O O Hf O O O O O O O O O O O Hf Hf Hf O Hf O O O O O Hf Hf O O Hf O Hf O O O Hf O O O O Hf Hf O O Hf O O O O Hf Hf O O Hf Hf O O Hf O O Hf O O O Hf Hf O O O Hf O Hf O Hf O Ti O Pr Pr O O O Ti O O O", "tags": "11101010110010101110000110000110000010011010110111100110111000100001110011112122211211121222111221212222121122212221211121121112211112211221222211111111111", "positions_angstrom": [[0.34, 3.93, 16.91], [9.572, 2.815, 10.738], [2.028, 0.079, 9.902], [9.895, 1.526, 6.252], [0.4, 9.365, 12.502], [2.95, 8.216, 5.53], [4.268, 1.012, 14.441], [3.954, 6.67, 8.955], [8.753, 4.256, 12.77], [8.886, 4.205, 11.134], [7.539, 0.433, 5.484], [5.524, 9.154, 5.455], [0.89, 6.85, 11.977], [8.316, 4.594, 7.896], [7.492, 9.763, 11.629], [4.426, 3.384, 8.778], [2.74, 2.595, 12.826], [7.133, 4.952, 8.918], [1.745, 3.798, 17.81], [0.412, 2.685, 6.795], [1.203, 8.597, 7.441], [1.874, 0.763, 8.42], [1.94, 2.366, 6.379], [6.922, 6.493, 9.155], [9.913, 10.372, 13.284], [10.326, 4.081, 6.23], [7.068, 9.426, 5.925], [8.041, 10.284, 8.525], [0.317, 2.795, 8.424], [5.034, 8.577, 10.349], [3.242, 7.093, 15.026], [9.375, 7.399, 7.476], [2.1, 6.208, 7.024], [9.219, 7.242, 5.858], [4.06, 9.236, 6.185], [2.875, 1.327, 7.23], [1.682, 3.045, 10.558], [3.12, 4.274, 8.45], [8.546, 5.795, 5.533], [8.338, 5.455, 13.831], [6.07, 10.046, 12.429], [1.636, 7.568, 6.252], [7.794, 8.204, 11.748], [5.764, 4.244, 8.425], [7.42, 4.304, 10.438], [3.018, 2.419, 11.231], [8.265, 1.59, 6.361], [3.974, 8.342, 9.212], [0.349, 6.596, 10.48], [4.297, 3.086, 10.422], [7.606, 10.258, 10.072], [0.289, 7.352, 5.325], [3.415, 0.221, 6.186], [9.645, 5.528, 10.617], [2.539, 9.045, 9.74], [9.588, 9.929, 8.189], [9.624, 9.297, 14.558], [3.101, 0.822, 10.87], [8.54, 0.197, 12.496], [7.849, 1.303, 7.939], [10.303, 8.498, 8.239], [2.657, 5.803, 8.499], [1.496, 5.939, 9.586], [7.112, 9.356, 7.557], [8.732, 4.411, 6.352], [4.313, 8.902, 7.736], [8.168, 8.371, 5.324], [0.385, 2.29, 9.955], [0.548, 0.686, 10.373], [10.395, 7.976, 9.766], [4.19, 2.051, 7.875], [7.878, 3.098, 5.859], [5.952, 10.37, 18.24], [6.801, 5.912, 13.456], [0.857, 0.907, 18.973], [3.0, 6.669, 16.645], [0.799, 4.356, 22.675], [4.179, 5.96, 18.99], [4.301, 4.356, 22.675], [0.8, 9.605, 22.676], [9.552, 1.947, 20.666], [7.81, 0.385, 19.082], [2.657, 1.498, 16.532], [7.801, 9.604, 22.675], [6.037, 7.042, 18.39], [4.898, 2.048, 16.141], [5.775, 4.949, 14.975], [4.302, 9.604, 22.675], [2.734, 7.629, 18.611], [6.051, 9.922, 20.856], [6.049, 1.949, 20.666], [9.552, 9.921, 20.855], [9.289, 0.459, 16.709], [6.181, 2.95, 14.83], [3.626, 4.769, 17.397], [2.55, 8.454, 22.246], [4.297, 7.164, 22.613], [1.017, 6.417, 19.022], [9.552, 3.205, 22.248], [1.745, 10.459, 14.629], [4.301, 5.789, 21.145], [7.803, 4.355, 22.676], [7.803, 7.163, 22.616], [4.302, 1.915, 22.623], [1.765, 1.905, 14.413], [2.55, 4.674, 20.857], [4.152, 0.606, 19.036], [4.281, 3.036, 18.081], [9.552, 4.669, 20.853], [6.051, 3.204, 22.249], [9.552, 8.454, 22.247], [6.908, 8.663, 17.509], [0.801, 7.163, 22.62], [4.302, 0.542, 21.15], [2.545, 7.2, 20.662], [4.586, 8.492, 18.623], [0.802, 1.914, 22.621], [0.613, 3.284, 15.448], [5.433, 9.969, 14.262], [9.474, 1.324, 18.53], [2.553, 1.952, 20.668], [7.179, 10.166, 15.136], [9.663, 6.668, 18.326], [2.551, 3.206, 22.25], [9.61, 3.016, 17.544], [1.953, 9.106, 17.612], [2.853, 9.968, 16.117], [6.052, 4.672, 20.858], [6.052, 7.198, 20.664], [2.677, 1.896, 18.581], [7.796, 6.124, 18.949], [9.502, 8.203, 17.192], [5.612, 5.712, 16.848], [7.802, 0.539, 21.148], [0.8, 5.791, 21.146], [10.35, 1.374, 13.784], [7.992, 4.706, 15.239], [7.801, 1.913, 22.618], [0.802, 0.542, 21.149], [4.813, 10.412, 16.554], [7.803, 5.789, 21.146], [9.554, 7.197, 20.664], [6.051, 8.454, 22.246], [2.552, 9.926, 20.858], [0.325, 7.745, 13.428], [1.745, 7.405, 14.528], [6.116, 6.826, 11.183], [8.376, 2.32, 15.24], [9.42, 6.62, 13.905], [6.559, 1.578, 17.151], [3.998, 3.911, 15.644], [8.611, 9.391, 16.125], [4.223, 6.114, 14.247], [4.006, 8.575, 14.969], [10.238, 5.402, 16.929]]}, "structure_after_r2SCAN": {"cell_angstrom": [10.5, 10.5, 28.0], "elements": "Si O Si O O O O O O Si O O O O Si Si O Si O Si O O O O Si O Si Si O O Si O O Si Si Si O O O Si O Si O O O Si Si Si Si O O O O O O O O O O O Si Si O O Si O O Si O O O O Hf O O O O O O O O O O O Hf Hf Hf O Hf O O O O O Hf Hf O O Hf O Hf O O O Hf O O O O Hf Hf O O Hf O O O O Hf Hf O O Hf Hf O O Hf O O Hf O O O Hf Hf O O O Hf O Hf O Hf O Ti O Pr Pr O O O Ti O O O", "tags": "11101010110010101110000110000110000010011010110111100110111000100001110011112122211211121222111221212222121122212221211121121112211112211221222211111111111", "positions_angstrom": [[0.876, 4.241, 16.867], [9.621, 2.874, 10.728], [2.046, 0.078, 9.901], [9.895, 1.526, 6.252], [0.866, 9.547, 12.482], [2.95, 8.216, 5.53], [4.778, 1.259, 14.383], [3.954, 6.67, 8.955], [9.033, 4.293, 12.821], [8.977, 4.268, 11.16], [7.539, 0.433, 5.484], [5.524, 9.154, 5.455], [1.194, 6.98, 11.867], [8.316, 4.594, 7.896], [7.864, 9.816, 11.607], [4.426, 3.384, 8.778], [2.996, 2.696, 12.788], [7.133, 4.958, 8.926], [2.308, 4.114, 17.725], [0.412, 2.685, 6.795], [1.203, 8.597, 7.441], [1.874, 0.763, 8.42], [1.94, 2.366, 6.379], [6.93, 6.506, 9.128], [10.293, 10.505, 13.214], [10.326, 4.081, 6.23], [7.068, 9.426, 5.925], [8.041, 10.284, 8.525], [0.317, 2.795, 8.424], [5.042, 8.564, 10.38], [3.766, 7.379, 14.95], [9.375, 7.399, 7.476], [2.1, 6.208, 7.024], [9.219, 7.242, 5.858], [4.06, 9.236, 6.185], [2.875, 1.327, 7.23], [1.719, 3.04, 10.59], [3.12, 4.274, 8.45], [8.546, 5.795, 5.533], [8.81, 5.628, 13.788], [6.466, 10.02, 12.458], [1.636, 7.568, 6.252], [8.219, 8.273, 11.671], [5.764, 4.244, 8.425], [7.491, 4.397, 10.495], [3.094, 2.429, 11.189], [8.265, 1.59, 6.361], [3.997, 8.332, 9.22], [0.432, 6.655, 10.475], [4.362, 3.087, 10.402], [7.676, 10.316, 10.079], [0.289, 7.352, 5.325], [3.415, 0.221, 6.186], [9.706, 5.644, 10.752], [2.563, 9.049, 9.744], [9.588, 9.929, 8.189], [10.036, 9.432, 14.49], [3.126, 0.833, 10.862], [8.938, 0.273, 12.388], [7.849, 1.303, 7.939], [10.303, 8.498, 8.239], [2.657, 5.803, 8.499], [1.449, 5.884, 9.533], [7.112, 9.356, 7.557], [8.732, 4.411, 6.352], [4.313, 8.902, 7.736], [8.168, 8.371, 5.324], [0.42, 2.304, 9.949], [0.572, 0.706, 10.378], [10.436, 8.015, 9.771], [4.19, 2.051, 7.875], [7.878, 3.098, 5.859], [6.564, 10.751, 18.157], [7.304, 6.151, 13.392], [1.493, 1.274, 18.939], [3.552, 7.004, 16.586], [1.461, 4.783, 22.619], [4.828, 6.336, 18.94], [4.962, 4.783, 22.62], [1.462, 10.032, 22.62], [10.214, 2.374, 20.61], [8.426, 0.773, 19.023], [3.218, 1.803, 16.485], [8.462, 10.031, 22.619], [6.675, 7.395, 18.302], [5.412, 2.373, 16.028], [6.304, 5.249, 14.936], [4.964, 10.031, 22.62], [3.38, 7.989, 18.563], [6.713, 10.349, 20.8], [6.711, 2.376, 20.61], [10.214, 10.348, 20.799], [9.882, 0.791, 16.64], [6.655, 3.242, 14.71], [4.194, 5.125, 17.374], [3.212, 8.881, 22.19], [4.959, 7.591, 22.557], [1.673, 6.775, 18.966], [10.213, 3.632, 22.192], [2.169, 10.663, 14.696], [4.963, 6.216, 21.09], [8.465, 4.782, 22.62], [8.465, 7.59, 22.56], [4.964, 2.342, 22.567], [2.079, 2.079, 14.388], [3.212, 5.1, 20.801], [4.801, 0.988, 18.979], [4.863, 3.405, 18.037], [10.214, 5.096, 20.797], [6.713, 3.631, 22.193], [10.214, 8.88, 22.191], [7.542, 9.036, 17.389], [1.463, 7.59, 22.564], [4.964, 0.969, 21.094], [3.207, 7.627, 20.606], [5.243, 8.851, 18.546], [1.464, 2.341, 22.566], [1.044, 3.53, 15.417], [5.964, 10.228, 14.298], [10.112, 1.634, 18.454], [3.214, 2.379, 20.612], [7.754, 10.598, 15.082], [10.314, 7.03, 18.263], [3.213, 3.633, 22.194], [10.158, 3.36, 17.556], [2.554, 9.479, 17.654], [3.402, 10.275, 16.098], [6.714, 5.099, 20.802], [6.714, 7.624, 20.608], [3.295, 2.244, 18.52], [8.442, 6.537, 18.895], [10.132, 8.565, 17.154], [6.191, 6.087, 16.787], [8.464, 0.966, 21.092], [1.462, 6.218, 21.09], [10.69, 1.512, 13.758], [8.467, 4.986, 15.253], [8.463, 2.34, 22.562], [1.464, 0.969, 21.093], [5.387, 10.723, 16.501], [8.465, 6.216, 21.09], [10.216, 7.624, 20.608], [6.713, 8.881, 22.19], [3.214, 10.352, 20.803], [0.807, 7.888, 13.345], [2.278, 7.584, 14.394], [6.408, 7.016, 11.202], [8.847, 2.584, 15.209], [9.939, 6.735, 13.856], [7.094, 1.95, 17.066], [4.542, 4.269, 15.631], [9.144, 9.713, 16.099], [4.779, 6.43, 14.173], [4.504, 8.866, 14.95], [10.833, 5.738, 16.876]]}, "notes_on_the_results": {"known_limit": "Where our DFT code holds a lanthanide's 4f shell in the core, it uses pslibrary's PAW files with an added f projector. That projector was set by agreement with VASP, so a repeat in VASP isn't wholly independent. "}, "run_times": ["melt and quench of 2 cells with the learned potential PET-MAD, 64 runs (155 atoms): 2,982 to 7,378 s each on 4 vCPUs (AMD EPYC, Intel Xeon).", "r²SCAN relaxation in our DFT code, 128 runs (155 atoms): 131 to 1,157 s each on 16 vCPUs (AMD EPYC, Intel Xeon).", "HSE06 single point in our DFT code, 4 runs (155 atoms): 582 to 663 s each on 16 vCPUs (AMD EPYC)."]}